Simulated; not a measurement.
{"formula": "GdThAu2", "space_group": "Pmn2_1", "property": "Mössbauer parameters", "of": {"nucleus": "197Au"}, "method": {"name": "r²SCAN", "program": "dft", "known_error": "Those of linear gold(I) were 11 to 38% too small, and those of square-planar gold(III) up to 1.9 mm/s off, most of all where the measured one is near zero. These runs use the DFT code's usual PAW data, as the ground state did."}, "notes": ["The hyperfine field rests on the calculated magnetic order, leaves out its orbital and dipolar parts, which can be as large, and isn't given as a value. It has hardly been tested at this nucleus, and may be several times off.", "Spin–orbit coupling is left out, which can move the gradients at and beside Gd, Th and Au. In our tests it moved some heavy elements' by next to nothing, and Bi's in Bi₂Se₃ by over half.", "The gradients are those of the magnetic state, whose order, uneven filling of the orbitals or slight distortion can give a site a gradient or an asymmetry that the structure's symmetry forbids.", "The line was fitted to shifts from −1.47 to +2.45 mm/s, so one outside that range may be further off.", "The remaining notes are on the crystal's structure and ground state.", "r²SCAN can choose the wrong magnetic order in a metal."], "caution": "The crystal's structure or ground state is in some doubt; see the notes after the results.", "values": {"sites": {"Au1": {"isomer_shift_mm_per_s": null, "quadrupole_splitting_mm_per_s": 2.12, "Vzz_1e21_V_per_m2": 19.9, "asymmetry": 0.19, "Vzz_axis": "at 89° to its shortest bond (to Au)", "contact_hyperfine_field_T": null}, "Au2": {"isomer_shift_mm_per_s": null, "quadrupole_splitting_mm_per_s": 1.79, "Vzz_1e21_V_per_m2": 16.8, "asymmetry": 0.04, "Vzz_axis": "at 86° to its shortest bond (to Au)", "contact_hyperfine_field_T": null}}}, "structure": {"cell": {"a": 4.66, "b": 7.391, "c": 5.903}, "sites": [["Gd", "2a", 0, 0.0671, 0], ["Th", "2a", 0, 0.5741, 0.2096], ["Au", "2a", 0, 0.2008, 0.5051], ["Au", "2a", 0, 0.709, 0.6978]], "relaxed_in": "r²SCAN", "starting_structure": "a guess, made by putting other elements into another crystal's structure, and relaxing or resizing it with learned potentials"}, "ground_state": {"method": "r²SCAN", "program": "dft", "energy_above_hull_meV_per_atom": 4, "magnetic_order": "antiferromagnetic", "kind_of_order_is_decided_in_this_method": false}, "notes_on_the_results": {"notes": ["The parameters are for atoms at rest. Velocities are for the γ ray of 77.3 keV. The splitting has the sign of eQVzz, for the ground level's tabulated quadrupole moment Q of +547 mb (Stone, IAEA, INDC(NDS)-0833, 2021). A site's number counts its element's sites in the structure's order.", "At Au1 the isomer shift comes out as +6.79 mm/s.", "At Au1 the calculation gives a contact hyperfine field of size 27.2 T.", "At Au2 the isomer shift comes out as +6.80 mm/s.", "At Au2 the calculation gives a contact hyperfine field of size 6.4 T.", "By Löwdin's projections in the DFT code, Au1's d orbitals hold 9.51 electrons, and dxy + dx²−y² − (dxz + dyz)/2 − dz² is −0.01, with z along the axis of Vzz; Au2's d orbitals hold 9.49 electrons, and dxy + dx²−y² − (dxz + dyz)/2 − dz² is −0.03, with z along the axis of Vzz. These counts move charge from anions to cations, so they compare only between sites with like neighbours, and to about 0.03 electron. A positive imbalance makes Vzz more positive, but uneven p orbitals, which aren't counted, often outweigh it.", "The isomer shift is against a source in Pt, from the density at the nucleus by a straight line that is fitted to the measured shifts of 12 sites. It misses those by nearly a fifth of their range, so the shift isn't given as a value.", "The remaining notes are on the crystal's structure and ground state.", "The magnetic order is undecided, since the lowest states are too close to rank with confidence."]}, "run_times": {"this_property": ["r²SCAN single point with electric field gradients (16 atoms, 480 k-points, spin-polarised): 4.0 min on 16 vCPUs (Intel Xeon).", "r²SCAN single point with electric field gradients on a coarser k-mesh as a check (16 atoms, 240 k-points, spin-polarised): 6.2 min on 16 vCPUs (Intel Xeon).", "r²SCAN single point (16 atoms, 252 k-points, spin-polarised): 3.9 min on 16 vCPUs (Intel Xeon).", "Together these used 3.8 vCPU-hours."]}}